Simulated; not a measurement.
{"formula": "Sr4FeIrO8", "space_group": "Cmmm", "property": "plasma frequency and Fermi velocity", "method": {"name": "r²SCAN+U (U = 2.5 eV on Fe)", "program": "The DFT code and BoltzTraP2 26.3.1", "known_error": "In our tests on 28 metals, its plasma frequencies missed the measured ones by 13% in the median and were mostly too high, most of all in the magnets Fe and FeSn, at 1.7 and 2.6 times the measured."}, "notes": ["BoltzTraP2 interpolated the bands from 1326 irreducible k-points. The sums over the Fermi surface are at 300 K, without spin–orbit coupling. The plasma frequency is Drude's, unscreened. All electrons are taken to have one mean free path λ, which isn't calculated. Correlations that make electrons heavier are left out.", "These figures depend on the U, and this method can leave a real Mott insulator metallic.", "These are the figures of the magnetic order that is given, and can change much with that order.", "The remaining notes are on the crystal's structure and ground state.", "r²SCAN+U can choose the wrong magnetic order, or give one to a crystal that really has none."], "caution": "The crystal's structure or ground state is in some doubt; see the notes after the results.", "structure": {"cell": {"a": 5.547, "b": 12.523, "c": 5.576}, "sites": [["Sr", "4i", 0, 0.355, 0], ["Sr", "4j", 0, 0.1431, 0.5], ["Fe", "2a", 0, 0, 0], ["Ir", "2c", 0.5, 0, 0.5], ["O", "4i", 0, 0.1613, 0], ["O", "4j", 0, 0.3407, 0.5], ["O", "8o", 0.2529, 0, 0.2529]], "relaxed_in": "r²SCAN+U (U = 2.5 eV on Fe)", "starting_structure": "a calculated one, made by putting other elements into a structure from the Materials Project or the Crystallography Open Database and relaxing it with the learned potential PET-OMat"}, "values": {"plasma_frequency_eV": 1.08, "rms_fermi_velocity_1e5_m_per_s": 1.14, "resistivity_times_mean_free_path_1e-16_ohm_m2": 66.2, "lowest_plasma_frequency_eV": 0.72, "highest_plasma_frequency_eV": 1.24, "resistivity_times_mean_free_path_along_best_axis_1e-16_ohm_m2": 56.5, "resistivity_times_mean_free_path_along_worst_axis_1e-16_ohm_m2": 81.1, "spin_polarisation_of_current_percent": -100}, "ground_state": {"method": "r²SCAN+U", "program": "dft", "energy_above_hull_meV_per_atom": 0, "magnetic_order": "ferromagnetic", "kind_of_order_is_decided_in_this_method": false}, "notes_on_the_results": {"notes": ["The plasma frequency is 1.24 eV along a, 1.19 along c and 0.72 along b, with a root mean square of 1.08.", "The resistivity times λ is 56.5 × 10⁻¹⁶ Ω m² along a, 65.5 along c and 81.1 along b, with a harmonic mean of 66.2.", "The mean plasma frequency is 0.00 eV for the majority spin and 1.08 eV for the minority spin, which add in squares. In these sums the two spins have 0.00 and 0.47 states per eV and atom. With one relaxation time, the current's spin polarisation is 100%, in favour of the minority spin.", "The remaining notes are on the crystal's structure and ground state.", "The magnetic order is undecided, since the lowest states are too close to rank with confidence.", "The ground state's Fermi level lies about 0.6 eV below a gap of about 1.0 eV, with 2 holes between them for every 14 atoms.", "The crystal comes out as a metal with its U, which suits insulators: a U favours moments, and an order of charges or orbitals that would open a gap can be missed.", "The ground state leaves out spin–orbit coupling, which is strong on Ir, and can change or remove the moments, and with them the order and any gap.", "A further run with spin–orbit coupling ended with markedly other moments than the ground state's, which may or may not be the coupling's doing."]}, "run_times": {"this_property": ["r²SCAN+U single point with band energies, 8 runs (14 atoms, 768 k-points, spin-polarised): from 32 s (bands at 207 k-points) to 72 s (bands at 320 k-points) on 16 vCPUs (AMD EPYC), summing to 7.2 min.", "BoltzTraP2, band interpolation and Boltzmann transport, 4 runs (14 atoms, 4 bands): from 3 s (80 irreducible k-points) to 13 s (1,326 irreducible k-points) on 4 vCPUs (AMD EPYC), summing to 23 s.", "Together these used 1.9 vCPU-hours."]}}